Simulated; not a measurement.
{"formula": "La6CoRh2", "space_group": "P2_1/c", "property": "magnetic ground state among collinear orders", "method": {"name": "r²SCAN", "program": "dft", "known_error": "On metals of V to Ni other than oxides and halides in our tests, it told rightly whether a magnet has a net moment or is an antiferromagnet in 82 of 96, made strong magnets' net moments 14% too large on average, and gave moments to 13 of 22 that have no magnetic order. Its competing phases and elements may have used any of our builds. Put on one zero, their energies agreed within 0.13 meV per atom in nine of ten, but about one magnetic run in fifty ended in another state."}, "notes": ["The moments are spins alone, and a site's is that within a sphere whose radius is about 0.4 of its atom's shortest bond.", "The polarisation is averaged over about 0.1 eV.", "r²SCAN puts the magnetic metals Cr, Fe and Co too low in energy beside many of their compounds, so one that has been made can seem unstable, most of all where that element is among its competing phases."], "caution": "Some of these results are doubtful; see the notes after them.", "values": {"magnetic_order": "ferromagnetic", "kind_of_order_is_decided_in_this_method": false, "net_moment_μB_per_formula_unit": 0.34, "magnetisation_T": 0.015, "site_moments_μB": {"Co": 0.09}, "spin_polarisation_at_fermi_level_percent": 5, "list_of_orders": [{"order": "parallel spins", "energy_meV_per_magnetic_atom": 0}, {"order": "no moments", "energy_meV_per_magnetic_atom": 0.5}]}, "structure": {"cell": {"a": 6.863, "b": 7.419, "c": 12.293, "beta": 121.16}, "sites": [["La", "4e", 0.0788, 0.065, 0.2454], ["La", "4e", 0.2617, 0.6875, 0.0832], ["La", "4e", 0.376, 0.1739, 0.0639], ["Co", "2a", 0, 0, 0], ["Rh", "4e", 0.3213, 0.1102, 0.7814]], "relaxed_in": "r²SCAN", "starting_structure": "a calculated one from the Alexandria database"}, "ground_state": {"method": "r²SCAN", "program": "dft", "energy_above_hull_meV_per_atom": 54}, "notes_on_the_results": {"notes": ["By their coarse meshes of k-points, the list's energies can be several meV off.", "The magnetic order is undecided, since the lowest states are too close to rank with confidence. One of them has no moments, and the values are for another. DFT often gives a metal weak moments that the real one lacks, so this one's may not be real.", "No state is clearly lower than this one, of those found from 11 collinear starts. The list's distances and energies, per Co, are from rougher runs with fewer k-points, on the structure relaxed from parallel spins. With the full k-points, and relaxed only where that promised a gain, the best other state lies 2.6 meV per Co higher. Most of the moment lies outside the spheres of the atoms that count as magnetic, so these energies aren't couplings between those atoms' spins. One rougher run, whose opposed spins are slight within the atomic spheres, ended level with parallel spins, and isn't counted among the other states."]}}